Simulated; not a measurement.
{"formula": "Ti5Ru6Sb", "space_group": "Immm", "property": "relaxed structure and formation energy", "method": {"name": "r²SCAN", "program": "dft", "known_error": "On alloys and other crystals with few anions or none in our tests, it missed measured formation enthalpies by 0.05 eV per atom and volumes by 1.5% on average. Its competing phases and elements may have used any of our builds. Put on one zero, their energies agreed within 0.13 meV per atom in nine of ten, but about one magnetic run in fifty ended in another state."}, "notes": ["A learned potential took the relaxation's first steps, and DFT finished it. No distortion of lower symmetry was looked for, except any that an order of spins or orbitals brings, so the crystal may be unstable against one.", "The values with spin–orbit coupling rest on a further run, with no atom moved. All the others leave it out.", "The hull is built from a list of measured and predicted phases of these elements, in the same method. Most of those were relaxed by a learned potential and then loosely by DFT, which in a few left the potential's cell as it was.", "In our tests the cohesive energies of 22 transition metals missed by 0.4 eV per atom on average, and a compound carries its elements' errors in proportion.", "The states at the Fermi level are averaged over about 0.1 eV.", "A label such as Ti1 counts that element's sites, in the structure's order.", "The formation energy is relative to ω-Ti (lower in r²SCAN than its usual form), hcp Ru and rhombohedral Sb.", "Our list of phases has no other structure of this formula, so none was compared."], "structure": {"cell": {"a": 4.36, "b": 6.169, "c": 13.112}, "sites": [["Ti", "2a", 0, 0, 0], ["Ti", "4i", 0, 0, 0.3325], ["Ti", "4j", 0.5, 0, 0.1678], ["Ru", "4h", 0, 0.2561, 0.5], ["Ru", "8l", 0, 0.2472, 0.1685], ["Sb", "2d", 0.5, 0, 0.5]], "relaxed_in": "r²SCAN", "before_relaxation": {"source": "a guess, made by putting other elements into another crystal's structure, and relaxing or resizing it with learned potentials", "space_group": "Immm", "cell": {"a": 4.385, "b": 6.202, "c": 13.138}, "sites": [["Ti", "2a", 0, 0, 0], ["Ti", "4i", 0, 0, 0.333], ["Ti", "4j", 0.5, 0, 0.1666], ["Ru", "4h", 0, 0.2567, 0.5], ["Ru", "8l", 0, 0.2468, 0.169], ["Sb", "2d", 0.5, 0, 0.5]]}}, "values": {"formation_energy_eV_per_atom": -0.741, "energy_above_hull_meV_per_atom": 6, "cohesive_energy_eV_per_atom": 6.05, "band_gap_eV": 0.0, "states_at_fermi_level_per_eV_per_atom": 0.24, "unenhanced_sommerfeld_coefficient_mJ_per_K2_per_mol_of_atoms": 0.55, "density_g_per_cm3": 9.11, "volume_Å3_per_atom": 14.69, "magnetic_order": "none", "formation_energy_with_spin_orbit_eV_per_atom": -0.738, "band_gap_with_spin_orbit_eV": 0.0, "states_at_fermi_level_with_spin_orbit_per_eV_per_atom": 0.24, "dimensions_of_bonding": 3, "is_polar": false, "nearest_neighbours_Å": {"Ti–Ru": 2.64, "Ru–Sb": 2.69}, "neighbours": {"Ti1": "8 Ru (4 at 2.65 and 4 at 2.68 Å), 2 Sb at 3.08 Å and 4 Ti at 3.10 Å", "Ti2": "8 Ru (2 at 2.64, 4 at 2.68 and 2 at 2.71 Å), 4 Ti (2 at 3.07 and 2 at 3.08 Å) and 2 Sb at 3.09 Å", "Ti3": "8 Ru (2 at 2.65, 4 at 2.66 and 2 at 2.67 Å) and 6 Ti (2 at 3.07, 2 at 3.08 and 2 at 3.10 Å)", "Ru1": "6 Ti (2 at 2.65, 2 at 2.67 and 2 at 2.71 Å), 2 Sb at 2.69 Å and 6 Ru (1 at 3.01, 4 at 3.10 and 1 at 3.16 Å)", "Ru2": "7 Ti at 2.64 to 2.68 Å, 1 Sb at 2.70 Å and 6 Ru (3 at 3.05, 2 at 3.10 and 1 at 3.12 Å)", "Sb": "8 Ru (4 at 2.69 and 4 at 2.70 Å) and 6 Ti (2 at 3.08 and 4 at 3.09 Å)"}, "lowest_mixture_of_other_formulas": [{"formula": "TiRu", "space_group": "Pm-3m", "share_of_atoms": 0.667, "formation_energy_eV_per_atom": -0.839, "structure_is_from": "the Materials Project"}, {"formula": "Ti2Ru3Sb2", "space_group": "R3m", "share_of_atoms": 0.292, "formation_energy_eV_per_atom": -0.645, "structure_is_from": "OQMD"}, {"formula": "Ru", "share_of_atoms": 0.042}], "energy_above_that_mixture_meV_per_atom": 6}, "notes_on_the_results": {"notes": ["The relaxed crystal is itself among the listed phases, one built by analogy with a form of Ti₅TaRu₆.", "No lower state came from starting with parallel spins."]}, "run_times": {"relaxation_and_ground_state": ["The learned potential PET-MAD, first guess at the structure, which DFT may not use (12 atoms): 11 s on 4 vCPUs (AMD EPYC).", "r²SCAN single point, 5 runs (12 atoms): from 11 s (200 k-points, light settings) to 27 s (48 k-points, spin-polarised) on 4 vCPUs (AMD EPYC), summing to 1.8 min.", "r²SCAN relaxation (12 atoms, 192 k-points, 5 steps): 10 s on 16 vCPUs (AMD EPYC).", "r²SCAN single point with band energies (12 atoms, 243 k-points, bands at 220 k-points): 13 s on 16 vCPUs (AMD EPYC).", "r²SCAN single point with density of states (12 atoms, 135 k-points, 1,080-point k-mesh for the density of states): 14 s on 16 vCPUs (AMD EPYC).", "r²SCAN+SOC single point with density of states (12 atoms, 135 k-points, 1,080-point k-mesh for the density of states): 40 s on 16 vCPUs (AMD EPYC).", "Together these used 29 vCPU-minutes."]}}